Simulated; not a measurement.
{"property": "core-level binding energies and their shifts (XPS)", "surface": "Mo(110), with half a layer of O in threefold hollows (2×1)", "species": "WCl5 (tungsten pentachloride), adsorbed whole. Its W is bonded to 1 O of the surface; 1 of its Cl is bonded to 2 Mo of the surface; 1 of its Cl is bonded to 3 Mo of the surface.", "structure_from": "r²SCAN+rVV10 in our DFT code relaxed it, after a search with a learned potential. It's the lowest structure found in which the adsorbate stays whole, but the search also met a lower product of a reaction. In that functional it lies at -2.54 eV from the clean slab and the free adsorbate.", "series": ["Core levels after adsorption of compounds of W on Mo(110), with half a layer of O in threefold hollows (2×1), changing the ligands", "Core levels after adsorption of the compounds MCl5 on Mo(110), with half a layer of O in threefold hollows (2×1), changing the central atom M", "Core levels after adsorption of WCl5 on metals with adsorbed O, changing the metal, with its usual cover of O", "Core levels after adsorption of WCl5 on the metals, nitrides and oxides that meet in selective deposition, changing the surface"], "slab": "The slab was cut from the bulk crystal, with 4 atomic layers. The lowest 2 are held at the bulk's places. Here its cell has 64 Mo, 8 O, W and 5 Cl in all, on 1.12 nm², which makes 0.89 of the added species per nm². The pattern of O is borrowed from W(110).", "definition": "A binding energy is the energy that takes one electron out of that atom's core shell, with the other electrons relaxed and the nuclei held, as in the main line of an X-ray photoelectron spectrum (XPS). It counts from the Fermi level. For a shift from a gas, the clean face's work function is added. A shift is this line less the other, so that a positive one is a higher binding energy. Its initial-state part is the change in the depth of the shell's Kohn–Sham level without a hole, and its final-state part is the rest, which is negative where the hole is better screened. Satellites, multiplets and vibrations are left out.", "method": "Plane-wave PAW DFT in VASP 6.6.1, in r²SCAN, RPBE and PBEsol, all on that one structure, with a cutoff of 450 eV, real-space projectors, Gaussian smearing of 0.15 eV, a Γ-centred 3×3 mesh, and the Coulomb kernel cut off across the vacuum. The PAW files are Mo_sv, O, W_sv_GW and Cl_GW. Each energy is the difference of two self-consistent total energies, with and without the hole (ΔSCF). The hole is spherical and has no spin, and the rest of the core is frozen. The runs are spin-polarised, with a free moment. The electron goes to the Fermi level. Our own classical correction, for a charge and its mirror image with the calculated dipole, takes out the repulsion of the hole's periodic images. Charges are Bader's, from critic2, and count the hole's own. They're only a rough guide to a shift, since a hole makes its atom's basin swell, and the border between two atoms of one element moves easily. So a species' gain of Bader electrons overstates what the hole draws from the slab, most of all where its atom is bonded to the surface. A bond here is a distance within about 0.4 Å of the sum of two covalent radii.", "scale": "The calculation gives only differences, so each functional is made to match one measured line of each element, which no shift depends on: W 4f7/2 at 31.4 eV from the Fermi level in tungsten (as given by the X-Ray Data Booklet); Cl 2p3/2 at 207.39 eV in HCl gas (as given by Beach, 1985); Mo 3d5/2 at 227.9 eV from the Fermi level in molybdenum (as given by the X-Ray Data Booklet); O 1s at 539.9 eV in H2O gas (as given by Ozaki et al., 2016).", "known_errors": "Our lab check was on faces of metals, clean and with atoms or small molecules. r²SCAN missed 19 measured shifts of the substrate's own top atoms by 0.07 eV on average, or 20% of their mean size (RPBE by 0.06 eV and PBEsol by 0.06 eV), and by 0.1 at most, and had the right sign in 15 of the 15 of 0.2 eV or more. It missed 34 binding energies by 0.20 eV on average, or 0.05% (RPBE by 0.26 eV and PBEsol by 0.27 eV), and by 0.7 at most. In a change of those from one species or surface to another it missed by 0.29 eV, or 23% of the changes' mean size. That met our own marks. It had no case like this one, with such a species on this sort of substrate, so these values' errors may be larger. A transition metal's own line in a compound is less sure: r²SCAN missed 6 measured shifts of Ti, Cr, Fe and Co between gases by 0.45 eV on average, or 18% (HSE06 by 0.30 eV). The scale of W is set in a metallic crystal, and carries over to other materials less well. On such scales r²SCAN's binding energies of gases were off from measurements by -0.1 to +0.1 eV for Sn, -1.2 to -0.3 eV for Ti, -1.1 to -0.3 eV for Cr, +0.3 to +0.4 eV for Fe and +0.2 to +0.9 eV for Co (at most 0.3%), and no other element was tested. A distance between such a line and another element's has that error too, and shifts between like compounds should be surer. On the molecules by which we chose the PAW files, r²SCAN's shifts differed on average from those of all-electron PySCF, whose whole core relaxes, by 0.07 eV for W (1%; 4 molecules; 0.03 eV in the final-state part alone), 0.09 eV for Cl (3%; 7 molecules; 0.03 eV in the final-state part alone), 0.17 eV for Mo (3%; 4 molecules; 0.04 eV in the final-state part alone) and 0.03 eV for O (2%; 8 molecules; 0.05 eV in the final-state part alone). In tests on Al, Cu or Ru, a line moved by 0.02 eV on average and 0.07 at most with the holes twice as far apart, at the same coverage (6 holes, in PBEsol); by 0.01 eV on average and 0.02 at most with a finer k-mesh (6 holes, in PBEsol); by 0.04 eV on average and 0.14 at most with a cutoff of 600 eV and exact projectors (6 holes, in r²SCAN). At the top of a tall species the holes' distance moved one by 0.11 eV. No thicker slab of a metal was tested. No shift of a surface species from a free molecule was checked against measurements, and such a one also has the error of the face's vacuum level. The lines are for this coverage, and include the field of the species in the other cells. In three PBEsol tests outside metals, a quarter of the coverage moved a line by 0.14 to 0.37 eV, or 14 to 27% of the species' change to the vacuum level. A line also depends on its structure: bonds 0.02 Å shorter moved one molecule's Hf 4f by 0.22 eV.", "doubts_on_the_structure": ["It counts as whole, but has 1 W–Cl bond stretched by over 18%, and so has gone part of the way to a reaction."], "substrate": {"about": "Its own lines are of a hole in a supercell of 64 atoms of the bulk crystal, at the slab's calculated lattice. The scales' crystals have lattices of their own, so even a pure metal's line can differ a little from the one that sets its scale.", "binding_energy_eV": {"Mo 3d5/2": {"r²SCAN": 227.9, "RPBE": 227.9, "PBEsol": 227.9}}, "clean_face's_work_function_eV": {"r²SCAN": 5.09, "RPBE": 4.9, "PBEsol": 5.16}, "work_function_with_the_species_in_r²SCAN_eV": 5.68}, "lines": [{"line": "W 4f7/2", "atom": "W1", "which_is": "W in WCl5, bonded to 5 Cl, and to O of the surface", "atoms_like_it_with_itself": 1, "bond_lengths_ang": {"Cl": [2.24, 2.27, 2.29, 2.65, 2.72], "surface O": [2.0]}, "height_over_the_clean_face's_outermost_heavy_atom_ang": 2.0, "doubt": "The atom has a moment, so its measured line is split by the hole's spin, and this is only about the mean of those parts.", "binding_energy_eV": {"r²SCAN": 32.37, "RPBE": 32.43, "PBEsol": 32.48}, "shifts": [{"from": "free WF6's W bonded to 6 F", "eV": {"r²SCAN": -8.41, "RPBE": -7.85, "PBEsol": -7.55}, "initial-state_part_in_r²SCAN_eV": -3.93, "final-state_part_in_r²SCAN_eV": -4.48}], "in_r²SCAN": {"bader_charge_without_and_with_the_hole_e": [2.08, 1.75], "species'_gain_of_bader_electrons_with_the_hole": 1.11, "moment_without_and_with_the_hole_muB": [1.37, 2.04], "correction_for_the_hole's_images_already_included_eV": 0.0}}, {"line": "Cl 2p3/2", "atom": "Cl2", "which_is": "Cl in WCl5, bonded to W, and to 3 Mo of the surface", "atoms_like_it_with_itself": 1, "bond_lengths_ang": {"W": [2.65], "surface Mo": [2.57, 2.66, 2.82]}, "height_over_the_clean_face's_outermost_heavy_atom_ang": 1.0, "binding_energy_eV": {"r²SCAN": 199.11, "RPBE": 199.16, "PBEsol": 199.24}, "shifts": [{"from": "free HCl's Cl bonded to H", "eV": {"r²SCAN": -3.19, "RPBE": -3.33, "PBEsol": -3.0}, "initial-state_part_in_r²SCAN_eV": 1.12, "final-state_part_in_r²SCAN_eV": -4.31}], "in_r²SCAN": {"bader_charge_without_and_with_the_hole_e": [-0.59, -0.07], "species'_gain_of_bader_electrons_with_the_hole": 0.59, "correction_for_the_hole's_images_already_included_eV": 0.0}}, {"line": "Cl 2p3/2", "atom": "Cl3", "which_is": "Cl in WCl5, bonded to W, and to 2 Mo of the surface", "atoms_like_it_with_itself": 1, "bond_lengths_ang": {"W": [2.72], "surface Mo": [2.51, 2.8]}, "height_over_the_clean_face's_outermost_heavy_atom_ang": 1.2, "binding_energy_eV": {"r²SCAN": 198.67, "RPBE": 198.74, "PBEsol": 198.81}, "shifts": [{"from": "free HCl's Cl bonded to H", "eV": {"r²SCAN": -3.63, "RPBE": -3.75, "PBEsol": -3.42}, "initial-state_part_in_r²SCAN_eV": 0.63, "final-state_part_in_r²SCAN_eV": -4.26}], "in_r²SCAN": {"bader_charge_without_and_with_the_hole_e": [-0.58, -0.04], "species'_gain_of_bader_electrons_with_the_hole": 0.58, "correction_for_the_hole's_images_already_included_eV": -0.01}}, {"line": "Cl 2p3/2", "atom": "Cl4", "which_is": "Cl in WCl5, bonded to W", "atoms_like_it_with_itself": 1, "bond_lengths_ang": {"W": [2.29]}, "height_over_the_clean_face's_outermost_heavy_atom_ang": 2.7, "binding_energy_eV": {"r²SCAN": 197.85, "RPBE": 198.01, "PBEsol": 198.06}, "shifts": [{"from": "free HCl's Cl bonded to H", "eV": {"r²SCAN": -4.45, "RPBE": -4.48, "PBEsol": -4.18}, "initial-state_part_in_r²SCAN_eV": -0.64, "final-state_part_in_r²SCAN_eV": -3.81}], "in_r²SCAN": {"bader_charge_without_and_with_the_hole_e": [-0.48, 0.06], "species'_gain_of_bader_electrons_with_the_hole": 0.68, "correction_for_the_hole's_images_already_included_eV": -0.04}}, {"line": "Cl 2p3/2", "atom": "Cl5", "which_is": "Cl in WCl5, bonded to W", "atoms_like_it_with_itself": 2, "bond_lengths_ang": {"W": [2.27]}, "height_over_the_clean_face's_outermost_heavy_atom_ang": 3.8, "binding_energy_eV": {"r²SCAN": 197.92, "RPBE": 198.11, "PBEsol": 198.2}, "shifts": [{"from": "free HCl's Cl bonded to H", "eV": {"r²SCAN": -4.38, "RPBE": -4.38, "PBEsol": -4.04}, "initial-state_part_in_r²SCAN_eV": -0.28, "final-state_part_in_r²SCAN_eV": -4.1}], "in_r²SCAN": {"bader_charge_without_and_with_the_hole_e": [-0.47, 0.03], "species'_gain_of_bader_electrons_with_the_hole": 0.92, "range_of_the_like_atoms'_initial-state_shifts_from_this_one_eV": [0.0, 0.24], "correction_for_the_hole's_images_already_included_eV": -0.04}}, {"line": "Mo 3d5/2", "atom": "Mo6", "which_is": "surface Mo bonded to O and 10 Mo, and to Cl of the species", "atoms_like_it_with_itself": 3, "bond_lengths_ang": {"O": [2.07], "Mo": "2.61 to 3.18", "species Cl": [2.57]}, "height_over_the_clean_face's_outermost_heavy_atom_ang": -1.1, "binding_energy_eV": {"r²SCAN": 228.09, "RPBE": 228.04, "PBEsol": 228.04}, "shifts": [{"from": "the substrate's own line", "eV": {"r²SCAN": 0.19, "RPBE": 0.15, "PBEsol": 0.14}, "initial-state_part_in_r²SCAN_eV": 0.32, "final-state_part_in_r²SCAN_eV": -0.13}], "in_r²SCAN": {"bader_charge_without_and_with_the_hole_e": [0.47, 0.02], "range_of_the_like_atoms'_initial-state_shifts_from_this_one_eV": [-0.02, 0.08], "correction_for_the_hole's_images_already_included_eV": 0.0}}, {"line": "O 1s", "atom": "O7", "which_is": "surface O bonded to 3 Mo, and to W of the species", "atoms_like_it_with_itself": 1, "bond_lengths_ang": {"Mo": [2.08, 2.18, 2.19], "species W": [2.0]}, "height_over_the_clean_face's_outermost_heavy_atom_ang": 0.2, "binding_energy_eV": {"r²SCAN": 530.98, "RPBE": 531.07, "PBEsol": 531.35}, "in_r²SCAN": {"bader_charge_without_and_with_the_hole_e": [-1.19, -0.8], "correction_for_the_hole's_images_already_included_eV": 0.0}}, {"line": "Mo 3d5/2", "atom": "Mo8", "which_is": "surface Mo bonded to 2 O and 10 Mo, and to Cl of the species", "atoms_like_it_with_itself": 2, "bond_lengths_ang": {"O": [2.04, 2.06], "Mo": "2.63 to 3.16", "species Cl": [2.82]}, "height_over_the_clean_face's_outermost_heavy_atom_ang": -1.1, "binding_energy_eV": {"r²SCAN": 228.28, "RPBE": 228.22, "PBEsol": 228.22}, "shifts": [{"from": "the substrate's own line", "eV": {"r²SCAN": 0.38, "RPBE": 0.33, "PBEsol": 0.32}, "initial-state_part_in_r²SCAN_eV": 0.47, "final-state_part_in_r²SCAN_eV": -0.09}], "in_r²SCAN": {"bader_charge_without_and_with_the_hole_e": [0.69, 0.23], "range_of_the_like_atoms'_initial-state_shifts_from_this_one_eV": [0.0, 0.06], "correction_for_the_hole's_images_already_included_eV": 0.0}}], "agreement_of_the_functionals": {"shifts_whose_sign_they_agree_on": 7, "shifts_whose_sign_they_disagree_on": 0, "their_mean_span": "0.32 eV, or 9% of the shifts' mean size"}, "clean_face's_top_atoms'_binding_energies_in_r²SCAN_eV": ["O bonded to 3 Mo, 0.0 Å deep: 530.12", "Mo bonded to 2 O and 10 Mo, 1.1 Å deep: 228.29", "Mo bonded to O and 10 Mo, 1.2 Å deep: 228.05", "Mo bonded to 14 Mo, 3.4 Å deep: 228.01"], "structure": {"about": "In Å, with z along the outward normal. The atoms with lines are numbered, and the rest of the species and the slab's nearest atoms follow.", "cell_ang": [[10.891, 0.0, 0.0], [-3.63, 10.268, 0.0], [0.0, 0.0, 22.0]], "atoms": ["W1 0.00 0.00 0.00", "Cl2 -2.23 0.93 -1.09", "Cl3 -1.15 -2.29 -0.89", "Cl4 0.80 2.04 0.65", "Cl5 -1.43 -0.26 1.74", "Mo6 -1.98 2.39 -3.19", "O7 0.48 0.58 -1.86", "Mo8 -3.69 -0.26 -3.18", "Cl 1.78 -1.11 0.80", "O -5.12 0.69 -2.08", "O -4.22 -1.90 -2.05", "O -0.49 3.27 -2.04", "Mo 1.83 -0.28 -3.19", "Mo -1.07 -0.18 -3.21", "Mo 0.89 2.29 -3.16", "Mo -0.12 -2.79 -3.13", "Mo -4.59 2.32 -3.19", "O 1.41 -1.89 -2.06", "Mo -4.57 -1.53 -5.39", "Mo -2.77 1.06 -5.42", "Mo -0.94 3.63 -5.39", "Mo -2.87 4.96 -3.23", "Mo -2.75 -2.82 -3.13", "Mo -6.51 -0.15 -3.25", "Mo -3.67 3.62 -5.43", "Mo -5.58 -2.73 -3.25", "Mo -5.48 1.05 -5.39", "Mo -1.85 -1.52 -5.39", "Mo -0.01 4.84 -3.18", "Mo -0.05 1.05 -5.34", "O -3.28 -4.49 -2.04"]}, "run_times": ["the ground state of a slab in VASP, in PBEsol and then RPBE and then r²SCAN (78 atoms): 10,253 s on 16 vCPUs (AMD EPYC).", "a core hole of a slab in VASP, in PBEsol and then RPBE and then r²SCAN, 8 runs (78 atoms): 8,191 to 16,065 s each on 16 vCPUs (AMD EPYC, Intel Xeon)."]}